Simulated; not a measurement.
{"formula": "Zr2FeCu", "space_group": "P4/mmm", "property": "optical response and colour of a metal", "method": {"name": "r²SCAN", "program": "dft", "known_error": "In our tests on 21 metals, its reflectance near 633 nm missed the measured one by 4 percentage points in the median, but by 19 to 28 in copper, TiN and AuAl₂, and in an earlier test by 38 in VN."}, "notes": ["The spectrum is that of independent particles, without local fields or spin–orbit coupling. The free electrons' damping isn't calculated, but taken as 0.1 eV. The transitions between bands are smeared by 0.1 eV, and their lifetimes, which would smooth peaks and dips, are left out.", "A reflectance is a flat surface's at normal incidence, and the colour is that of its mirror reflection in daylight. They and ε are means over polarisations. The film is free-standing and has that mean ε, and the sunlight is AM1.5G. The sphere is far smaller than the wavelength, and a value for a range is a mean over photon energy.", "r²SCAN puts the filled d bands of Cu too high, so any transitions from them begin too low, in a true metal by some tenths of an eV. These are the figures of the magnetic order that is given, and can change much with that order. The plasma energy and colour can be far off if the moments are false.", "The lowest plasmon is taken as the first energy at which ε₁ rises through zero with an ε₂ under 2, or under 5 if that zero is sharp. The strongest peak of energy loss can lie far higher. Over 8 eV ε₁ often grazes zero, so the plasmon can be many eV wide, and another zero could have counted. Its energy hasn't been tested against measurement.", "The remaining notes are on the crystal's structure and ground state.", "r²SCAN puts the magnetic metals Cr, Fe and Co too low in energy beside many of their compounds, so one that has been made can seem unstable, most of all where that element is among its competing phases.", "r²SCAN can give a metal moments that are too large, or that the real one lacks, and can choose the wrong order."], "structure": {"cell": {"a": 3.247, "c": 6.443}, "sites": [["Zr", "2g", 0, 0, 0.2418], ["Fe", "1c", 0.5, 0.5, 0], ["Cu", "1d", 0.5, 0.5, 0.5]], "relaxed_in": "r²SCAN", "starting_structure": "a calculated one from the Alexandria database"}, "values": {"unscreened_plasma_energy_of_free_electrons_eV": 4.07, "least_unscreened_plasma_energy_over_polarisations_eV": 3.16, "polarisation_of_plasmon_and_onset": "across c", "lowest_plasmon_eV": 14.52, "interband_onset_eV": null, "reflectance_percent": {"450 nm": 45, "550 nm": 48, "633 nm": 49, "650 nm": 49}, "permittivity_at_633_nm": {"ε1": 0.65, "ε2": 15}, "interband_ε2": {"0.5 eV": 83, "0.75 eV": 64, "1 eV": 33, "1.25 eV": 26, "1.5 eV": 18, "2 eV": 15, "3 eV": 14, "5 eV": 9.5}, "colour_CIELAB": {"L*": 75, "a*": -2, "b*": 2, "C*": 3}, "sunlight_absorbed_by_an_opaque_piece_percent": 42, "daylight_through_a_10_nm_film_percent": 28, "width_of_hyperbolic_range_eV": 0.0, "absorption_of_a_small_sphere_in_water_um2_per_um3": {"400 to 700 nm": 16, "700 to 1350 nm": 6.4}, "mean_interband_ε2_from_800_to_2500_nm": 42}, "ground_state": {"method": "r²SCAN", "program": "dft", "energy_above_hull_meV_per_atom": 72, "magnetic_order": "antiferromagnetic"}, "notes_on_the_results": {"notes": ["The free electrons' plasma energy is 4.07 eV (4.5 across c and 3.2 along c). The plasmon is given for light polarised across c, where the crystal conducts best. That polarisation's ε₁ first rises through zero at 1.91 eV, but with an ε₂ of 15 that is too damped to count as a plasmon. The lowest zero that is sharp, or has little loss, is the plasmon at 14.52 eV.", "For light polarised across c, the ε₂ of the transitions between bands is already over 1 at 0.3 eV, the lowest energy that is looked at, so no onset is given. A clear window, in which it stays under 1 just above the plasmon, is looked for only where the plasmon lies under 5 eV.", "The absorption of a small sphere of it in water has no strong, clear peak between 0.5 and 5 eV, but rises to 56 μm² per μm³ by 5 eV. The sphere's plasmon needs ε₁ near −3.5 and a small ε₂.", "From 3.67 eV to 4.06 eV, ε₁ is negative for one polarisation and positive for another, and that is the widest of several such stretches. But to count as hyperbolic it has to be larger in size than ε₂ in both, and no such range is 0.05 eV wide. Within that stretch it comes nearest at 3.84 eV, where ε is 2.0 + 14i across c and −1.6 + 14i along c."]}, "run_times": {"this_property": ["r²SCAN single point with independent-particle optics (8 atoms, 1,600 k-points, 132 bands, k·p interpolation between the k-points, spin-polarised): 1.8 min on 16 vCPUs (AMD EPYC)."]}}